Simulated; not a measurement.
{"formula": "Ba2Ag2TeSeF2", "space_group": "P4mm", "property": "band gap under pressure", "method": {"name": "r²SCAN, from cells of slightly less and more volume with the shape and atoms relaxed, at 0 K", "program": "dft", "known_error": "In our tests of r²SCAN on nine mostly stiff crystals without moments, the gap's dE/d ln V was on average 1.0 eV from the measured one and its dE/dP 7 meV per GPa, though a soft crystal's error per GPa can be many times that."}, "notes": ["The slopes leave out spin–orbit coupling, which can change them.", "The remaining notes are on the crystal's structure and ground state.", "r²SCAN puts Cu's and Ag's filled d levels too high, so such a compound's gap is typically 0.6 to 1.1 eV too narrow, and can close.", "With spin–orbit coupling a gap in r²SCAN is usually too narrow, so it needn't be nearer the real one than the gap without."], "values": {"gap_slope_with_pressure_meV_per_GPa": 61.2, "gap_slope_with_log_volume_eV": -2.95, "least_direct_gap_slope_with_log_volume_eV": -2.95, "hydrostatic_bulk_modulus_GPa": 48.2}, "structure": {"cell": {"a": 4.449, "c": 9.616}, "sites": [["Ag", "2c", 0.5, 0, 0], ["Ba", "1a", 0, 0, 0.3269], ["Ba", "1b", 0.5, 0.5, 0.6307], ["Te", "1a", 0, 0, 0.8102], ["Se", "1b", 0.5, 0.5, 0.1773], ["F", "2c", 0.5, 0, 0.4818]], "relaxed_in": "r²SCAN", "starting_structure": "a calculated one from the Open Quantum Materials Database"}, "ground_state": {"method": "r²SCAN", "program": "dft", "energy_above_hull_meV_per_atom": 4, "band_gap_eV": 1.8, "band_gap_with_spin_orbit_eV": 1.64, "magnetic_order": "none"}, "notes_on_the_results": {"notes": ["With 2% less and more volume (steps of 0.02 in ln V), and the shape and atoms relaxed, the pressure changes by +1.01 and −0.92 GPa, which is a bulk modulus of 48.2 GPa. Each 1% of volume changes a by 0.22% and c by 0.56%.", "The r²SCAN gap changes by +59 meV when squeezed and by −59 meV when stretched, so dE/d ln V is −2.95 eV and dE/dP is 61.2 meV per GPa.", "The gap stays direct, so the least direct gap has nearly the same slope."]}, "run_times": {"this_property": ["r²SCAN relaxation in a fixed cell, 7 runs (8 atoms, 196 k-points): from 18 s (1 step) to 37 s (4 steps) on 4 vCPUs (AMD EPYC), summing to 3.2 min.", "r²SCAN single point with band energies, 3 runs (8 atoms, 75 k-points, bands at 30 k-points): 13 to 14 s each on 4 vCPUs (AMD EPYC), summing to 40 s.", "Together these used 16 vCPU-minutes."]}}